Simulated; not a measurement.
{"formula": "Na3Ni2OsO6", "space_group": "C2/m", "property": "electric field gradients and quadrupole couplings", "method": {"name": "r²SCAN+U (U = 2.4 eV on Ni)", "program": "our DFT code", "known_error": "These runs use our DFT code's usual PAW data, as the ground state did."}, "notes": ["The gradients are for atoms at rest. Vzz is the tensor's principal value of largest size. A coupling is the size of eQVzz/h, for the isotope's tabulated quadrupole moment Q (Stone, IAEA, INDC(NDS)-0833, 2021). A site's number counts its element's sites in the structure's order.", "Spin–orbit coupling is left out, which can move the gradients at and beside Os. In our tests it moved some heavy elements' by next to nothing, and Bi's in Bi₂Se₃ by over half.", "We haven't compared a gradient at Os with measurement, so the known error doesn't cover it.", "The gradients are those of the magnetic state, whose order, uneven filling of the orbitals or slight distortion can give a site a gradient or an asymmetry that the structure's symmetry forbids. Where it makes a site's atoms differ, the largest is given. An NQR line leaves out the hyperfine field of that order, which would split it.", "The gradient at Os depends on how its open d shell is filled, which spin–orbit coupling, left out here, can change. In our tests on four salts of Fe with nearly degenerate d orbitals, the splittings were mostly 1.6 to 3 times too large.", "The remaining notes are on the crystal's structure and ground state.", "The magnetic orders were compared without spin–orbit coupling, which is strong on Os, and can change which is lowest.", "r²SCAN+U can choose the wrong magnetic order, or give one to a crystal that really has none."], "caution": "The crystal's structure or ground state is in some doubt; see the notes after the results.", "structure": {"cell": {"a": 5.292, "b": 9.161, "c": 5.538, "beta": 108.59}, "sites": [["Na", "2a", 0, 0, 0], ["Na", "4g", 0, 0.3269, 0], ["Ni", "4h", 0, 0.1663, 0.5], ["Os", "2d", 0, 0.5, 0.5], ["O", "4i", 0.2516, 0, 0.7031], ["O", "8j", 0.2262, 0.3415, 0.7032]], "relaxed_in": "r²SCAN+U (U = 2.4 eV on Ni)", "starting_structure": "a calculated one from the Open Quantum Materials Database"}, "values": {"sites": {"Na1": {"Vzz_1e21_V_per_m2": -1.22, "asymmetry": 0.55, "isotope": "23Na", "quadrupole_coupling_size_MHz": 3.07, "highest_NQR_line_MHz": 1.61}, "Na2": {"Vzz_1e21_V_per_m2": -1.05, "asymmetry": 0.11, "isotope": "23Na", "quadrupole_coupling_size_MHz": 2.63, "highest_NQR_line_MHz": 1.32}, "Ni": {"Vzz_1e21_V_per_m2": 0.46, "asymmetry": 0.08, "isotope": "61Ni", "quadrupole_coupling_size_MHz": 1.8, "highest_NQR_line_MHz": 0.9}, "Os": {"Vzz_1e21_V_per_m2": 7.28, "asymmetry": 0.21, "Vzz_axis": "at 55° to its shortest bond (to O)", "isotope": "189Os", "quadrupole_coupling_size_MHz": 151, "highest_NQR_line_MHz": 76.3}, "O1": {"Vzz_1e21_V_per_m2": 4.45, "asymmetry": 0.26, "isotope": "17O", "quadrupole_coupling_size_MHz": 2.75, "highest_NQR_line_MHz": 0.815}, "O2": {"Vzz_1e21_V_per_m2": 4.54, "asymmetry": 0.24, "isotope": "17O", "quadrupole_coupling_size_MHz": 2.81, "highest_NQR_line_MHz": 0.834}}}, "ground_state": {"method": "r²SCAN+U", "program": "our DFT code", "energy_above_hull_meV_per_atom": 0, "magnetic_order": "antiferromagnetic", "kind_of_order_is_decided_in_this_method": false}, "notes_on_the_results": {"notes": ["By Löwdin's projections in our DFT code, Os's d orbitals hold 5.72 electrons, and dxy + dx²−y² − (dxz + dyz)/2 − dz² is −0.07, with z along the axis of Vzz. These counts move charge from anions to cations, so they compare only between sites with like neighbours, and to about 0.03 electron. A positive imbalance makes Vzz more positive, but uneven p orbitals, which aren't counted, often outweigh it.", "The gradient at Ni is less sure than the known error says. In our repeats of gradients over 0.3 × 10²¹ V/m² that passed our other checks, our DFT code's and VASP's sizes differed by over a quarter at 17 of 48 sites of Ni, against 4% of the sites of most other elements.", "The remaining notes are on the crystal's structure and ground state.", "The magnetic order is undecided, since the lowest states are too close to rank with confidence.", "The gap depends on the order: in r²SCAN+U and on the same k-points, another state, with a net moment of 1.0 μB per formula unit, has a gap that is 0.10 eV narrower.", "The crystal has moments on Os, which has no U, and in our tests on such compounds the gap in r²SCAN+U was typically a third of HSE06's."]}, "run_times": {"this_property": ["Our DFT code, r²SCAN+U single point with electric field gradients (24 atoms, 144 k-points, spin-polarised): 3.6 min on 4 vCPUs (Intel Xeon).", "Our DFT code, r²SCAN+U single point (24 atoms, 144 k-points, spin-polarised): 26 s on 16 vCPUs (AMD EPYC).", "Together these used 21 vCPU-minutes."]}}